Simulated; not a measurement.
{"formula": "BaAs2O6", "space_group": "P-31m", "property": "phonon spectrum", "method": {"name": "harmonic phonons by finite displacements in r²SCAN", "program": "The DFT code for the forces and phonopy 4.13 for the interpolation, with our own scripts for the force constants and sums", "known_error": "In our tests of r²SCAN on insulators without moments, the highest optical frequency at Γ, without any longitudinal shift, was typically 1.3% from the measured one (91 crystals) and the entropy at 298 K 1.2% (62), with nine in ten within about 6 and 4%, but one soft polar mode was 30% too low."}, "notes": ["The force constants are from frozen waves at 8 distinct wavevectors, on a superlattice that is at least 15 Å across.", "The LO–TO splitting is from Born charges and ε∞ found by perturbation theory with r²SCAN.", "The optical frequencies at Γ are without the shift of the longitudinal modes.", "The sums over the modes are given whether or not the crystal survives to each temperature, and leave out anharmonicity and thermal expansion.", "An instability between the calculated wavevectors could be missed, as could a weak one to a uniform strain.", "The Debye temperature is that of a Debye spectrum with the same mean frequency, and can lie far from the usual one, which rests on the sound waves.", "The dispersion's lines are in the reciprocal axes of the conventional cell, and run from Γ up to the wave that doubles the primitive cell. A point with * is interpolated, which is least sure for the lowest branches, and can make a real mode imaginary. At ζ = 0 the longitudinal modes have their shift for that direction.", "The remaining notes are on the crystal's structure and ground state.", "The gap in r²SCAN is typically 20 to 30% too narrow, by our tests."], "values": {"has_imaginary_modes": false, "highest_frequency_cm-1": 771, "optical_frequencies_at_gamma_cm-1": [96, 96, 139, 213, 246, 246, 316, 339, 348, 348, 403, 403, 493, 493, 507, 507, 579, 579, 638, 663, 691, 742, 747, 747], "highest_longitudinal_frequency_at_gamma_cm-1": 771, "frequencies_at_zone_boundary_cm-1": {"M": [63, 81, 96, 114, 159, 162, 260, 263, 268, 292, 304, 309, 330, 428, 432, 483, 499, 564, 587, 617, 620, 626, 669, 708, 737, 743, 744], "A": [64, 64, 76, 76, 119, 167, 214, 242, 242, 319, 334, 350, 350, 403, 403, 489, 489, 516, 516, 586, 586, 639, 690, 743, 743, 743, 771], "L": [64, 82, 88, 112, 157, 167, 256, 262, 265, 291, 306, 311, 330, 433, 435, 484, 499, 561, 589, 600, 633, 635, 660, 690, 737, 739, 755]}, "dispersion_cm-1": {"(ζ, 0, 0)": {"ζ = 0": [0, 0, 0, 96, 111, 139, 213, 246, 246, 316, 339, 348, 395, 403, 403, 493, 493, 507, 579, 579, 638, 663, 691, 701, 742, 747, 747], "ζ = 1/4*": [41, 74, 93, 100, 135, 159, 198, 249, 254, 308, 319, 345, 367, 414, 418, 487, 502, 535, 577, 596, 630, 648, 685, 705, 740, 745, 745], "ζ = 1/2": [63, 81, 96, 114, 159, 162, 260, 263, 268, 292, 304, 309, 330, 428, 432, 483, 499, 564, 587, 617, 620, 626, 669, 708, 737, 743, 744]}, "(ζ, ζ, 0)": {"ζ = 0": [0, 0, 0, 96, 111, 139, 213, 246, 246, 316, 339, 348, 395, 403, 403, 493, 493, 507, 579, 579, 638, 663, 691, 701, 742, 747, 747], "ζ = 1/3*": [77, 77, 120, 146, 146, 168, 244, 251, 251, 285, 285, 353, 379, 379, 443, 460, 517, 573, 573, 614, 614, 638, 687, 687, 738, 738, 748], "ζ = 1/2": [63, 81, 96, 114, 159, 162, 260, 263, 268, 292, 304, 309, 330, 428, 432, 483, 499, 564, 587, 617, 620, 626, 669, 708, 737, 743, 744]}, "(0, 0, ζ)": {"ζ = 0": [0, 0, 0, 96, 96, 190, 213, 246, 246, 322, 339, 348, 348, 403, 403, 493, 493, 507, 507, 579, 579, 638, 691, 742, 747, 747, 771], "ζ = 1/4*": [39, 39, 76, 89, 89, 182, 213, 244, 244, 321, 337, 349, 349, 403, 403, 491, 491, 512, 512, 583, 583, 638, 691, 743, 745, 745, 771], "ζ = 1/2": [64, 64, 76, 76, 119, 167, 214, 242, 242, 319, 334, 350, 350, 403, 403, 489, 489, 516, 516, 586, 586, 639, 690, 743, 743, 743, 771]}}, "density_of_states": {"bin_width_cm-1": 40, "percent_of_modes": [0, 6, 9, 5, 4, 2, 8, 7, 6, 3, 6, 3, 6, 2, 7, 8, 3, 5, 11, 0]}, "mean_frequency_cm-1": 412, "mean_frequency_by_element_cm-1": {"Ba": 99, "As": 316, "O": 496}, "debye_temperature_of_the_mean_frequency_K": 790, "widest_gap_cm-1": 7, "branch_groups": [{"branches": 9, "range_cm-1": [0, 273], "kinetic_energy_percent": {"O": 35, "Ba": 33, "As": 32}}, {"branches": 6, "range_cm-1": [280, 453], "kinetic_energy_percent": {"O": 65, "As": 35}}, {"branches": 12, "range_cm-1": [460, 771], "kinetic_energy_percent": {"O": 91}}], "zero_point_energy_meV_per_atom": 76.5, "vibrational_free_energy_meV_per_atom": {"50 K": 76, "100 K": 75, "200 K": 66, "298 K": 52, "600 K": -27, "1000 K": -186}, "vibrational_entropy_J_per_K_mol_atoms": {"50 K": 1.4, "100 K": 4.6, "200 K": 11.4, "298 K": 17.6, "600 K": 31.9, "1000 K": 43.8}, "isochoric_heat_capacity_J_per_K_mol_atoms": {"50 K": 2.9, "100 K": 6.7, "200 K": 13.3, "298 K": 17.6, "600 K": 22.6, "1000 K": 24.0}, "isochoric_specific_heat_at_298_K_J_per_g_K": 0.414, "mean_on_site_force_constant_N_per_m": {"Ba": 97, "As": 581, "O": 267}, "rms_displacement_along_one_axis_at_298_K_Å": {"Ba": 0.088, "As": 0.062, "O": 0.08}, "rms_displacement_along_one_axis_at_0_K_Å": {"Ba": 0.038, "As": 0.033, "O": 0.053}, "rms_displacement_by_axis_at_298_K_Å": {"Ba": {"c": 0.071, "perpendicular to c": 0.095}, "As": {"c": 0.071, "perpendicular to c": 0.057}, "O": {"c": 0.084, "perpendicular to c": 0.078}}}, "structure": {"cell": {"a": 4.898, "c": 5.867}, "sites": [["Ba", "1a", 0, 0, 0], ["As", "2d", "1/3", "2/3", 0.5], ["O", "6k", 0.3873, 0, 0.3221]], "relaxed_in": "r²SCAN", "starting_structure": "a calculated one from the Open Quantum Materials Database"}, "ground_state": {"method": "r²SCAN", "program": "dft", "energy_above_hull_meV_per_atom": 0, "magnetic_order": "none"}, "notes_on_the_results": {"notes": ["The zone's boundary is listed only where a wave doubles the cell. The softest mode there has 88% of its kinetic energy on Ba, and moves the atoms mostly perpendicular to c. Ba moves furthest."]}, "run_times": {"this_property": ["r²SCAN single point, 29 runs: from 8 s (9 atoms, 96 k-points) to 24 s (18 atoms, 48 k-points) on 4 vCPUs (AMD EPYC), summing to 8.8 min.", "r²SCAN single point, 25 runs: from 7 s (27 atoms, 32 k-points) to 27 s (54 atoms, 16 k-points) on 16 vCPUs, summing to 6.5 min.", "r²SCAN DFPT permittivity and Born charges with their ground state (9 atoms, 81 k-points, further k-points of its own for the field's response): 18 s on 4 vCPUs (AMD EPYC).", "phonopy, phonon spectrum and thermal properties from given force constants (9 atoms): 4 s on 4 vCPUs (AMD EPYC).", "phonopy, phonon density of states from given force constants (9 atoms): 3 s on 4 vCPUs (AMD EPYC).", "phonopy, phonon dispersion from given force constants (9 atoms): 2 s on 4 vCPUs (AMD EPYC).", "Together these used 2.4 vCPU-hours."]}}